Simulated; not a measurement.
{"formula": "MnAg4Au4", "space_group": "I4/mmm", "property": "altermagnetism and spin splitting", "method": {"name": "r²SCAN", "program": "dft", "known_error": "Its classing of a given order agreed with a second analysis for all 137 antiferromagnets in our tests, so it is as sure as the calculated order and structure."}, "notes": ["The values leave out spin–orbit coupling.", "The remaining notes are on the crystal's structure and ground state.", "r²SCAN can give a metal moments that are too large, or that the real one lacks, and can choose the wrong order."], "structure": {"cell": {"a": 8.614, "c": 4.18}, "sites": [["Mn", "2a", 0, 0, 0], ["Ag", "8h", 0.3352, 0.3352, 0], ["Au", "8i", 0.3269, 0, 0]], "relaxed_in": "r²SCAN", "starting_structure": "a calculated one from the Alexandria database"}, "values": {"is_altermagnet": false, "largest_spin_moment_within_a_sphere_μB": 4.35}, "ground_state": {"method": "r²SCAN", "program": "dft", "energy_above_hull_meV_per_atom": 61, "magnetic_order": "antiferromagnetic"}, "notes_on_the_results": {"notes": ["In the calculated order, spins are parallel out to 4.18 Å, and opposed in half of the Mn–Mn pairs at 6.44 Å and in none at 8.36 Å. The real crystal's pattern can be another.", "It isn't an altermagnet, since a translation takes one spin's atoms to the other's, which makes the two spins' bands the same at every k-point. None of the orders that were searched is one."]}}